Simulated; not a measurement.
{"formula": "HfHTeCl", "space_group": "R3m", "property": "effective masses", "method": {"name": "r²SCAN+rVV10 without spin–orbit coupling or phonons, as the bare bands' conductivity masses, averaged over each edge's carriers at 300 K", "program": "The DFT code and BoltzTraP2 26.3.1", "known_error": "In our tests against HSE06 with spin–orbit coupling, r²SCAN's mean masses were 8% off for the electrons of 12 semiconductors and 13% off for the holes of nine, which were mostly too light."}, "notes": ["A carrier's mass is the harmonic mean over directions.", "The distance to the next band is the least at one k-point, among the states within 0.1 eV of the edge.", "Spin–orbit coupling on its heavy atoms can change the masses markedly.", "Coordinates of k are in the reciprocal axes of the conventional cell.", "The remaining notes are on the crystal's structure and ground state.", "The gap in r²SCAN+rVV10 is typically 20 to 30% too narrow, by our tests.", "With spin–orbit coupling a gap in r²SCAN+rVV10 is usually too narrow, so it needn't be nearer the real one than the gap without."], "values": {"electron_mass_mₑ": 0.74, "electron_masses_by_direction_mₑ": {"in the ab plane": 0.86, "along c": 0.58}, "electron_density_of_states_mass_mₑ": 2.6, "effective_density_of_conduction_states_at_300_K_per_cm3": 1e+20, "conduction_bottom_at": "near k = (0.22, 0, 0.03)", "distance_to_the_next_conduction_band_eV": 0.45, "hole_mass_mₑ": 0.93, "hole_masses_by_direction_mₑ": {"in the ab plane": 0.72, "along c": 2.1}, "hole_density_of_states_mass_mₑ": 3.1, "effective_density_of_valence_states_at_300_K_per_cm3": 1.4e+20, "valence_top_at": "near k = (0.07, 0.02, 1.5)", "distance_to_the_next_valence_band_eV": 0.04}, "structure": {"cell": {"a": 3.601, "c": 21.013}, "sites": [["Hf", "3a", 0, 0, 0], ["H", "3a", 0, 0, 0.3337], ["Te", "3a", 0, 0, 0.5732], ["Cl", "3a", 0, 0, 0.7481]], "relaxed_in": "r²SCAN+rVV10", "starting_structure": "a calculated one from the Alexandria database"}, "ground_state": {"method": "r²SCAN+rVV10", "program": "dft", "energy_above_hull_meV_per_atom": 0, "magnetic_order": "none"}, "run_times": {"this_property": ["r²SCAN+rVV10 single point with band energies, 7 runs (4 atoms, 196 k-points): from 7 s (bands at 2 k-points) to 17 s (bands at 320 k-points) on 4 vCPUs (Intel Xeon), summing to 91 s.", "BoltzTraP2, band interpolation and Boltzmann transport (4 atoms, 4 bands, 673 irreducible k-points): 52 s on 4 vCPUs (AMD EPYC).", "Together these used 9.5 vCPU-minutes."]}}